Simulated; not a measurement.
{"formula": "Pb2CdO2IBr", "space_group": "Cm", "property": "electric field gradients and quadrupole couplings", "method": {"name": "r²SCAN+rVV10", "program": "dft", "known_error": "In our tests on 74 crystals, 83 quadrupole couplings of various elements lay typically 10% from the measured ones, and within 25% four times in five, though small ones can be far off."}, "notes": ["The gradients are for atoms at rest. Vzz is the tensor's principal value of largest size. A coupling is the size of eQVzz/h, for the isotope's tabulated quadrupole moment Q (Stone, IAEA, INDC(NDS)-0833, 2021). A site's number counts its element's sites in the structure's order.", "Spin–orbit coupling is left out, which can move the gradients at and beside Pb and I. In our tests it moved some heavy elements' by next to nothing, and Bi's in Bi₂Se₃ by over half.", "We haven't compared a gradient at Pb1 and Pb2 with measurement, so the known error doesn't cover it.", "The remaining notes are on the crystal's structure and ground state.", "The gap of an oxide of Zn, Cd, In or tetravalent Sn in r²SCAN+rVV10 is often half the real one.", "With spin–orbit coupling a gap in r²SCAN+rVV10 is usually too narrow, so it needn't be nearer the real one than the gap without."], "caution": "Some of these results are doubtful; see the notes after them.", "values": {"sites": {"Pb1": {"Vzz_1e21_V_per_m2": -29.1, "asymmetry": 0.8}, "Pb2": {"Vzz_1e21_V_per_m2": -34.6, "asymmetry": 0.93}, "Cd": {"Vzz_1e21_V_per_m2": -19.7, "asymmetry": 0.15}, "O1": {"Vzz_1e21_V_per_m2": -1.54, "asymmetry": 0.81, "isotope": "17O", "quadrupole_coupling_size_MHz": 0.952, "highest_NQR_line_MHz": 0.26}, "O2": {"Vzz_1e21_V_per_m2": -1.51, "asymmetry": 0.88, "isotope": "17O", "quadrupole_coupling_size_MHz": 0.932, "highest_NQR_line_MHz": 0.251}, "I": {"Vzz_1e21_V_per_m2": 11.9, "asymmetry": 0.5, "isotope": "127I", "quadrupole_coupling_size_MHz": 198, "highest_NQR_line_MHz": 56.9}, "Br": {"Vzz_1e21_V_per_m2": -5.82, "asymmetry": 0.98, "isotope": "79Br", "quadrupole_coupling_size_MHz": 43.4, "highest_NQR_line_MHz": 24.9}}}, "structure": {"cell": {"a": 12.45, "b": 3.955, "c": 8.195, "beta": 122.82}, "sites": [["Pb", "2a", 0, 0, 0], ["Pb", "2a", 0.3805, 0, 0.561], ["Cd", "2a", 0.1874, 0, 0.7695], ["O", "2a", -0.0027, 0, 0.716], ["O", "2a", 0.3822, 0, 0.8409], ["I", "2a", 0.765, 0, 0.1035], ["Br", "2a", 0.6232, 0, 0.4781]], "relaxed_in": "r²SCAN+rVV10", "starting_structure": "a calculated one from the Open Quantum Materials Database"}, "ground_state": {"method": "r²SCAN+rVV10", "program": "dft", "energy_above_hull_meV_per_atom": 5, "magnetic_order": "none"}, "notes_on_the_results": {"notes": ["By Löwdin's projections, Br's p orbital along the axis of Vzz holds 1.86 electrons, and the two across it 1.85 each on average. These counts move charge from anions to cations, so they compare only between sites with like neighbours, and to about 0.03 electron. In our tests an imbalance of under 0.2 electron followed the gradient poorly.", "Where the asymmetry is near 1, Vzz's sign and axis say little."]}, "run_times": {"this_property": ["r²SCAN+rVV10 single point with electric field gradients (7 atoms, 240 k-points): 35 s on 4 vCPUs (Intel Xeon).", "r²SCAN+rVV10 single point (7 atoms, 240 k-points): 42 s on 4 vCPUs (Intel Xeon).", "Together these used 5.1 vCPU-minutes."]}}